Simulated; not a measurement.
{"formula": "GeSe", "space_group": "Pnma", "property": "a dopant's or impurity's charge states, levels and formation energy", "of": {"defect": "Re on Ge's site"}, "series": ["Guests on Ge's site in GeSe (Pnma)", "Re on Ge's site in different crystals"], "results": {"r²SCAN+rVV10": {"method": {"name": "r²SCAN+rVV10 supercell at one k-point, searched from several starting structures in PBEsol, corrected for its size, and set against HSE06's band edges", "program": "VASP 6.6.1 for the supercells and the alignment of the band edges, and our DFT code for the host's permittivities, gap in HSE06 and competing phases, with our own scripts for the search, the relaxations and the size correction", "known_error": "As it's run here, against 33 measured levels of 4d and 5d metals on a site (21 in Si or Ge), this method was 0.18 eV off on average, or 14% of the gap (35% at worst), and mostly too high, where guessing mid-gap is 26% off. Any that it didn't find in the gap (5) count as at its edge. That passed our mark. The tests of the method as it's run here weren't blind: the calculation, and our rules for which values count, were refined after results on those cases had been seen, though nothing was fitted to them. Formation energies were checked only for 8 interstitial 3d metals in Si, and were 0.43 eV (16%) from measured ones on average, and mostly too low.", "formation_energies": "They are VASP's, and aren't shifted to our DFT code's, since no repeat in that code gave one. Only one of the host's elements is set by our DFT code's formation energy of the host. VASP's PAW files here are lighter, and on 247 binary compounds such files' formation energies differed from our DFT code's by 2% on average, but by up to 0.6 eV an ion in oxides."}, "values": {"stable_charges": null, "transition_levels": null, "formation_energy_with_fermi_level_at_valence_band_top_eV": null, "formation_energy_with_fermi_level_in_mid_gap_eV": null}}, "HSE06": {"method": {"name": "HSE06 supercell at one k-point, with the atoms relaxed from where r²SCAN+rVV10 left them after a search in PBEsol, and corrected for its size", "program": "Our DFT code, after the semilocal runs in VASP 6.6.1, with our own scripts for the search, the relaxations and the size correction", "known_error": "As it's run here, against 33 measured levels of 4d and 5d metals on a site (21 in Si or Ge), this method was 0.12 eV off on average, or 10% of the gap (32% at worst), and mostly too high, where guessing mid-gap is 26% off. Any that it didn't find in the gap (6) count as at its edge. That passed our mark. The tests of the method as it's run here weren't blind: the calculation, and our rules for which values count, were refined after results on those cases had been seen, though nothing was fitted to them."}, "values": {"stable_charges": null, "transition_levels": null}}, "DD-RSH-CAM": {"method": {"name": "DD-RSH-CAM supercell at one k-point, with the atoms relaxed from where r²SCAN+rVV10 left them after a search in PBEsol, and corrected for its size", "program": "Our DFT code, after the semilocal runs in VASP 6.6.1, with our own scripts for the search, the relaxations and the size correction", "known_error": "As it's run here, against 31 measured levels of 4d and 5d metals on a site (21 in Si or Ge), this method was 0.17 eV off on average, or 13% of the gap (32% at worst), and mostly too high, where guessing mid-gap is 25% off. Any that it didn't find in the gap (6) count as at its edge. That passed our mark. It gave no value for 2 more. The tests of the method as it's run here weren't blind: the calculation, and our rules for which values count, were refined after results on those cases had been seen, though nothing was fitted to them."}, "values": {"stable_charges": null, "transition_levels": null}}}, "explaining_quantities": {"about": "These are for the first supercell, and the charges that came out stable, except those whose energy is only an estimate. Each functional relaxes from the last one's structure, and stops once it's predicted to gain under 8 meV more (16 in r²SCAN, after its first step), so distances may be a few hundredths of an Å off its own minimum, or still the last one's. One k-point can split bonds that should be equal, by as much as 6% for a soft centre in a narrow gap, and so a splitting of that size doesn't show a real distortion. A guest's move off its site may be false too. Orbitals are Kohn–Sham ones at the supercell's one k-point, which misses the band edges, and count from that functional's own valence-band top with no correction for the cell's charge, so they aren't transition levels. The nearest atoms needn't all be bonded.", "host_band_edges_on_r²SCAN+rVV10's_structure_with_the_mean_potentials_aligned": {"r²SCAN+rVV10": {"valence_band_top_eV": 0.0, "conduction_band_bottom_eV": 1.02}, "HSE06": {"valence_band_top_eV": -0.15, "conduction_band_bottom_eV": 1.21}}, "r²SCAN+rVV10": {"moments_and_shares": "within VASP's atomic spheres", "nearest_atoms_of_the_replaced_atom_Å": {"Se": [2.54, 2.55, 2.56]}, "by_charge": {"+1": {"is_settled": false, "nearest_atoms_Å": {"Se": [2.56, 2.58], "Ge": [2.71, 2.75]}, "guest_off_its_site_Å": 0.92, "largest_move_of_a_host_atom_Å": 0.9, "the_cell's_moment_μB": 2, "moment_on_the_guest_μB": 1.44, "highest_filled_orbital": {"eV": -0.12, "percent_on_the_guest": 41}, "lowest_empty_orbital": {"eV": 0.37, "percent_on_the_guest": 56}}, "0": {"is_settled": false, "nearest_atoms_Å": {"Ge": [2.67], "Se": [2.52, 2.57, 2.63]}, "guest_off_its_site_Å": 1.0, "largest_move_of_a_host_atom_Å": 0.93, "the_cell's_moment_μB": 1, "moment_on_the_guest_μB": 0.81, "highest_filled_orbital": {"eV": -0.06, "percent_on_the_guest": 39}, "lowest_empty_orbital": {"eV": 0.45, "percent_on_the_guest": 60}}, "-1": {"is_settled": false, "nearest_atoms_Å": {"Se": [2.53, 2.54, 2.54, 2.58]}, "guest_off_its_site_Å": 0.96, "largest_move_of_a_host_atom_Å": 0.94, "the_cell's_moment_μB": 0, "highest_filled_orbital": {"eV": -0.02, "percent_on_the_guest": 55}, "lowest_empty_orbital": {"eV": 1.12, "percent_on_the_guest": 32}}, "-2": {"is_settled": false, "nearest_atoms_Å": {"Ge": [2.46], "Se": [2.53, 2.55, 2.57, 2.57]}, "guest_off_its_site_Å": 0.96, "largest_move_of_a_host_atom_Å": 0.9, "the_cell's_moment_μB": 1, "moment_on_the_guest_μB": 0.39, "highest_filled_orbital": {"eV": 0.45, "percent_on_the_guest": 30}, "lowest_empty_orbital": {"eV": 1.03, "percent_on_the_guest": 34}}}}, "HSE06": {"moments_and_shares": "Hirshfeld's and Voronoi's, in our DFT code", "nearest_atoms_of_the_replaced_atom_Å": {"Se": [2.53, 2.55, 2.56]}, "by_charge": {"+1": {"is_settled": false, "nearest_atoms_Å": {"Se": [2.52, 2.56, 2.57], "Ge": [2.71, 2.73]}, "guest_off_its_site_Å": 0.92, "largest_move_of_a_host_atom_Å": 0.9, "the_cell's_moment_μB": 2, "moment_on_the_guest_μB": 1.52, "highest_filled_orbital": {"eV": -0.18, "percent_on_the_guest": 12}, "lowest_empty_orbital": {"eV": 0.87, "percent_on_the_guest": 43}}, "0": {"is_settled": false, "nearest_atoms_Å": {"Ge": [2.66], "Se": [2.52, 2.56, 2.61]}, "guest_off_its_site_Å": 1.01, "largest_move_of_a_host_atom_Å": 0.96, "the_cell's_moment_μB": 1, "moment_on_the_guest_μB": 0.83, "highest_filled_orbital": {"eV": -0.07, "percent_on_the_guest": 24}, "lowest_empty_orbital": {"eV": 1.02, "percent_on_the_guest": 42}}, "-1": {"is_settled": false, "nearest_atoms_Å": {"Se": [2.53, 2.54, 2.57]}, "guest_off_its_site_Å": 1.0, "largest_move_of_a_host_atom_Å": 0.99, "the_cell's_moment_μB": 0, "highest_filled_orbital": {"eV": -0.07, "percent_on_the_guest": 26}, "lowest_empty_orbital": {"eV": 1.57, "percent_on_the_guest": 15}}, "-2": {"is_settled": false, "nearest_atoms_Å": {"Ge": [2.46], "Se": [2.53, 2.53, 2.55, 2.56]}, "guest_off_its_site_Å": 0.96, "largest_move_of_a_host_atom_Å": 0.92, "the_cell's_moment_μB": 1, "moment_on_the_guest_μB": 0.38, "highest_filled_orbital": {"eV": 0.51, "percent_on_the_guest": 19}, "lowest_empty_orbital": {"eV": 1.45, "percent_on_the_guest": 20}}}}, "DD-RSH-CAM": {"moments_and_shares": "Hirshfeld's and Voronoi's, in our DFT code", "nearest_atoms_of_the_replaced_atom_Å": {"Se": [2.54, 2.56, 2.56]}, "by_charge": {"+1": {"is_settled": false, "nearest_atoms_Å": {"Se": [2.52, 2.56, 2.57], "Ge": [2.73, 2.75]}, "guest_off_its_site_Å": 0.91, "largest_move_of_a_host_atom_Å": 0.89, "the_cell's_moment_μB": 2, "moment_on_the_guest_μB": 1.58, "highest_filled_orbital": {"eV": -0.17, "percent_on_the_guest": 11}, "lowest_empty_orbital": {"eV": 0.9, "percent_on_the_guest": 41}}, "0": {"is_settled": false, "nearest_atoms_Å": {"Se": [2.52, 2.56, 2.61], "Ge": [2.53, 2.67]}, "guest_off_its_site_Å": 1.0, "largest_move_of_a_host_atom_Å": 0.95, "the_cell's_moment_μB": 1, "moment_on_the_guest_μB": 0.88, "highest_filled_orbital": {"eV": -0.05, "percent_on_the_guest": 22}, "lowest_empty_orbital": {"eV": 1.02, "percent_on_the_guest": 40}}, "-1": {"is_settled": false, "nearest_atoms_Å": {"Se": [2.52, 2.54, 2.56]}, "guest_off_its_site_Å": 0.99, "largest_move_of_a_host_atom_Å": 0.99, "the_cell's_moment_μB": 0, "highest_filled_orbital": {"eV": -0.07, "percent_on_the_guest": 18}, "lowest_empty_orbital": {"eV": 1.55, "percent_on_the_guest": 14}}, "-2": {"is_settled": false, "nearest_atoms_Å": {"Se": [2.52, 2.53, 2.55, 2.56]}, "guest_off_its_site_Å": 0.95, "largest_move_of_a_host_atom_Å": 0.91, "the_cell's_moment_μB": 1, "moment_on_the_guest_μB": 0.42, "highest_filled_orbital": {"eV": 0.5, "percent_on_the_guest": 18}, "lowest_empty_orbital": {"eV": 1.43, "percent_on_the_guest": 18}}}}}, "structure": {"host": {"relaxed_in": "r²SCAN+rVV10", "relaxed_by": "our DFT code", "cell": {"a": 10.967, "b": 3.797, "c": 4.549}, "sites": [["Ge", "4c", 0.1245, 0.25, 0.1161], ["Se", "4c", 0.3517, 0.25, 0.9891]], "starting_structure": "a measured one from the Crystallography Open Database"}, "defect_in_r²SCAN+rVV10": {"supercell_vectors_Å": [[0.0, -3.797, -9.098], [0.0, -11.391, 0.0], [-10.967, 0.0, -4.549]], "the_16_nearest_atoms_from_the_guest_by_charge_Å": {"+1, not settled": [["Se", 0.91, 1.88, 1.37], ["Se", 0.95, -1.89, 1.36], ["Se", -2.05, -0.04, 1.54], ["Se", 2.42, 0.02, -0.89], ["Ge", -1.62, 1.61, -1.46], ["Ge", -1.62, -1.69, -1.44], ["Ge", 0.73, -3.81, -0.3], ["Ge", 0.74, 3.82, -0.28], ["Se", -2.16, -0.04, -3.26], ["Se", 1.09, -1.92, -3.38], ["Se", 1.09, 1.95, -3.37], ["Ge", -1.78, 1.97, 3.2], ["Ge", 0.87, -0.04, 4.11], ["Ge", -1.76, -2.01, 3.26], ["Ge", 3.5, -1.78, 1.8], ["Ge", 3.47, 1.86, 1.81]], "0, not settled": [["Ge", -1.46, 1.44, -1.41], ["Se", 0.96, 1.89, 1.33], ["Se", -1.96, -0.11, 1.58], ["Se", 1.04, -1.93, 1.35], ["Se", 2.47, 0.0, -0.89], ["Ge", -1.5, -1.66, -1.46], ["Ge", 0.82, -3.8, -0.33], ["Ge", 0.82, 3.81, -0.34], ["Se", -2.07, -0.06, -3.32], ["Se", 1.2, -1.94, -3.42], ["Se", 1.22, 1.94, -3.41], ["Ge", -1.74, 1.93, 3.2], ["Ge", 0.97, -0.05, 4.04], ["Ge", -1.68, -2.06, 3.32], ["Ge", 3.52, 1.85, 1.73], ["Se", -3.91, 1.76, -0.8]], "-1, not settled": [["Ge", -1.43, -1.46, -1.4], ["Ge", -1.49, 1.48, -1.34], ["Se", 0.92, 1.92, 1.35], ["Se", -1.96, 0.01, 1.62], ["Se", 0.98, -1.91, 1.37], ["Se", 2.42, 0.01, -0.9], ["Ge", 0.66, -3.76, -0.32], ["Ge", 0.69, 3.8, -0.33], ["Se", -2.13, 0.04, -3.3], ["Ge", 0.98, -0.02, 3.94], ["Se", 1.16, 1.95, -3.46], ["Se", 1.18, -1.93, -3.49], ["Ge", -1.78, 1.99, 3.26], ["Ge", 3.54, -1.8, 1.62], ["Ge", 3.5, 1.89, 1.64], ["Ge", -1.78, -1.96, 3.39]], "-2, not settled": [["Ge", -1.45, -1.28, -1.45], ["Ge", -1.24, 1.63, -1.36], ["Se", 0.9, 1.98, 1.29], ["Se", -2.0, 0.04, 1.59], ["Se", 2.39, 0.01, -0.93], ["Se", 1.02, -1.91, 1.38], ["Ge", 0.58, -3.69, -0.34], ["Ge", 0.57, 3.87, -0.39], ["Ge", 0.93, 0.04, 3.85], ["Se", -2.11, 0.14, -3.38], ["Se", 1.13, -1.89, -3.57], ["Se", 1.1, 1.98, -3.53], ["Ge", -1.84, 2.04, 3.2], ["Ge", 3.47, 1.94, 1.57], ["Ge", 3.57, -1.81, 1.6], ["Se", -3.89, -1.75, -0.9]]}}}, "notes": {"on all the methods": ["Charges from +3 to −3 were calculated, in a supercell of 48 atoms whose images lie 9.9 Å apart. There, at one mean-value k-point, away from Γ, VASP relaxed 35 defect structures with PBEsol, and then, with r²SCAN+rVV10, the best at each charge that the defect held. A relaxation stops, often at its first step in the second functional, once it is predicted to gain under 4 meV more in the first or 8 meV in the second (16 after its first step), and that gain is counted. One that runs out of steps may have up to 50 meV left. The size correction (after Kumagai and Oba) uses a static permittivity of 17 to 22 by axis.", "Only the nearest neighbours are listed, so longer bonds may be left out.", "Every value leaves out spin–orbit coupling, which in r²SCAN+rVV10 narrows the host's gap by 0.02 eV (2%). It is strong in the 5d shell of Re, so any level or spin that involves that shell is less sure.", "The host was relaxed with its symmetry kept. On a coarser k-mesh that both codes took, VASP's gap with the supercell's PAW files differs from our DFT code's in HSE06 by −0.004 eV (−0.3%), and in DD-RSH-CAM by +0.037 eV (+2.8%).", "DD-RSH-CAM's share of exact exchange comes from the electronic permittivity in r²SCAN, and wasn't made self-consistent. Fitted to the screening in the random-phase approximation on r²SCAN's bands, its inverse range is 1.23 Å⁻¹.", "The search can miss a lower structure. In the quickest 59 settled defects of a random sample, twelve further random starting structures at each charge that they held lowered the least energy at some Fermi level by over 0.1 eV in 8, in r²SCAN's first supercell, and by up to 1.3 eV (26% of that gap). This record's search had no such random structures.", "These energies are the first supercell's alone, at one k-point. ", "To scale any error here, 0.1 eV is 7.4% of this crystal's gap in HSE06. The tests and other runs of ours that the methods' notes cite mostly used earlier builds of the programs."], "on r²SCAN+rVV10": ["The band edges are HSE06's, by our DFT code, 1.4 eV apart, with the top placed by VASP. Aligned by the mean electrostatic potential, HSE06's valence-band top lies 0.15 eV below r²SCAN+rVV10's, and its conduction-band bottom 0.19 eV above r²SCAN+rVV10's, whose gap is 1.02 eV with the supercell's settings. Unless it is said below, a deep level stays put while those edges move, so its depth changes by that edge's shift.", "The defect's levels aren't settled, since at a charge of −3 a rearrangement reached the far half of the cell. Started from the same rearrangement, the perfect supercell gains nothing that matters in PBEsol, so the rearrangement is the defect's own, and reaches too far for this cell.", "The study goes on without counting those runs of the defect, so none of the numbers below is settled. As the Fermi level rises through the gap, the defect's charge goes from +1 to 0, then −1, then −2. (+1/0) lies 0.21 eV above the valence-band top and 1.15 eV below the conduction-band bottom. (0/−1) lies 0.43 eV above the valence-band top and 0.93 eV below the conduction-band bottom. (−1/−2) lies 1.09 eV above the valence-band top and 0.26 eV below the conduction-band bottom.", "At a charge of +1, with two unpaired electrons and 81% of the atoms' spin on one Re, it has 4 Se at 2.50 to 2.58 Å and 2 Ge at 2.71 to 2.75 Å, where Ge had 3 Se at 2.56 Å, and lies 0.9 Å off the site, and one Se atom has moved 0.9 Å towards the defect's site.", "Formation energy, not settled: 1.80 eV with the Fermi level in mid-gap (1.84 eV at the valence-band top and 0.86 eV at the conduction-band bottom), with chemical potentials of zero.", "At a charge of 0 the defect can capture an electron from the conduction-band bottom, which frees 0.93 eV. Its luminescence isn't settled, since its levels aren't, so these numbers are only for information. The atoms then move, by 4.9 amu^½ Å in mass-weighted distance, and give 0.20 eV to phonons, so the emission peaks at 0.73 eV. Of that relaxation, 0.07 eV is the correction for the cell's size, mostly for the ions' polarisation beyond it. The motion and its forces are only those within the cell. By the forces that set off that motion, the phonons' mean energy is 19 meV, and so the Huang–Rhys factor is 10. That makes the band 0.15 eV wide at half its height in the cold, and 0.25 eV at 300 K. The two states' parabolas cross 0.66 eV up, which is the classical barrier to capture without light. Any error in HSE06's gap passes into these energies.", "At a charge of +3, +2, +1, 0, −1, −2 and −3 at least one starting structure didn't settle, or moved atoms too far out for this cell, and is left out. Where Re has a partly filled d or f shell, its levels are less sure, since r²SCAN misplaces such a shell. That near the conduction-band bottom, and at so high a charge, (−1/−2) may not lie in the gap at all, given the error of the correction for the cell's size.", "These further numbers aren't settled. Another state at a charge of −3 isn't counted, since a rearrangement reached the far half of the cell. If it is counted, then by r²SCAN+rVV10's own states, at +3, +2, +1, 0, −1, −2 and −3, (−2/−3) lies 0.07 eV below the conduction-band bottom.", "The formation energies count from the elements at 0 K, and not from a real growth, since a compound that limits that is held out so that predictions can be checked on it. So they don't tell how readily the defect forms, and may be below zero."], "on HSE06": ["The defect's levels aren't settled, since at a charge of −3 a rearrangement reached the far half of the cell. Started from the same rearrangement, the perfect supercell gains nothing that matters in PBEsol, so the rearrangement is the defect's own, and reaches too far for this cell. The study goes on without counting those runs of the defect, so none of the numbers below is settled.", "Our DFT code then relaxed the perfect cell and eight of the defect's structures in HSE06, on the same lattice but without dispersion forces. The perfect cell's atoms moved by up to 0.01 Å, which gained 0.01 eV, and the defect's structures were given the same moves beforehand. The valence-band top and the gap of 1.37 eV are HSE06's by our DFT code for the crystal's own cell, whose atoms were relaxed likewise, but on a k-mesh and with its symmetry kept. That widened the gap by 0.01 eV.", "At each structure's end our DFT code searched for a lower electronic state, with the net spin free. The atoms were held in that search, so it can miss a state that is lower only once they have moved. For the states that count it found none more than 0.03 eV lower.", "As the Fermi level rises through the gap, the defect's charge goes from +1 to 0, then −1, then −2. (+1/0) lies 0.28 eV above the valence-band top and 1.09 eV below the conduction-band bottom. (0/−1) lies 0.54 eV above the valence-band top and 0.83 eV below the conduction-band bottom. (−1/−2) lies 1.20 eV above the valence-band top and 0.16 eV below the conduction-band bottom.", "Counting from the valence-band top, the study from r²SCAN+rVV10's energies, in HSE06's gap of 1.36 eV on r²SCAN's structure, has (+1/0) at 0.21 eV; (0/−1) at 0.43 eV; (−1/−2) at 1.09 eV.", "In HSE06 some of the charge is in a band at a charge of +3, so that state is left out.", "The defect's own relaxation in HSE06 gained 0.04 eV at +1, 0.03 eV at 0, 0.04 eV at −1, 0.03 eV at −2 and 0.03 eV at −3.", "At a charge of 0 the defect can capture an electron from the conduction-band bottom, which frees 0.83 eV. Its luminescence isn't settled, since its levels aren't, so these numbers are only for information. The atoms then move, by 4.4 amu^½ Å in mass-weighted distance, and give 0.21 eV to phonons, so the emission peaks at 0.62 eV. Of that relaxation, 0.07 eV is the correction for the cell's size, mostly for the ions' polarisation beyond it. The motion and its forces are only those within the cell. By the forces that set off that motion, the phonons' mean energy is 21 meV, and so the Huang–Rhys factor is 10. That makes the band 0.15 eV wide at half its height in the cold, and 0.25 eV at 300 K. The two states' parabolas cross 0.46 eV up, which is the classical barrier to capture without light. Any error in HSE06's gap passes into these energies.", "At a charge of +3, +2, +1, 0, −1, −2 and −3 at least one starting structure didn't settle, or moved atoms too far out for this cell, and is left out. Where Re has a partly filled d or f shell, its levels are less sure, since its starting structures and spins come from semilocal functionals, and a hybrid too can misplace such a shell. That near the conduction-band bottom, and at so high a charge, (−1/−2) may not lie in the gap at all, given the error of the correction for the cell's size.", "These further numbers aren't settled. Another state at a charge of −3 isn't counted, since a rearrangement reached the far half of the cell before the hybrid's own relaxation. If it is counted, then by HSE06's own states, at +3, +1, 0, −1, −2 and −3, (−2/−3) lies 0.02 eV below the conduction-band bottom."], "on DD-RSH-CAM": ["The defect's levels aren't settled, since at a charge of −3 a rearrangement reached the far half of the cell. Started from the same rearrangement, the perfect supercell gains nothing that matters in PBEsol, so the rearrangement is the defect's own, and reaches too far for this cell. The study goes on without counting those runs of the defect, so none of the numbers below is settled.", "Our DFT code then relaxed the perfect cell and eight of the defect's structures in DD-RSH-CAM, on the same lattice but without dispersion forces. The perfect cell's atoms moved by up to 0.01 Å, which gained 0.01 eV, and the defect's structures were given the same moves beforehand. The valence-band top and the gap of 1.31 eV are DD-RSH-CAM's by our DFT code for the crystal's own cell, whose atoms were relaxed likewise, but on a k-mesh and with its symmetry kept. That hardly changed the gap. DD-RSH-CAM's share of exact exchange falls from 100% at short range to 8% at long range, which is the inverse of the crystal's electronic permittivity, and is half way between at 0.4 Å.", "At each structure's end our DFT code searched for a lower electronic state, with the net spin free. The atoms were held in that search, so it can miss a state that is lower only once they have moved. For the states that count it found none more than 0.03 eV lower.", "As the Fermi level rises through the gap, the defect's charge goes from +1 to 0, then −1, then −2. (+1/0) lies 0.31 eV above the valence-band top and 1.00 eV below the conduction-band bottom. (0/−1) lies 0.54 eV above the valence-band top and 0.76 eV below the conduction-band bottom. (−1/−2) lies 1.20 eV above the valence-band top and 0.11 eV below the conduction-band bottom.", "Counting from the valence-band top, the study from r²SCAN+rVV10's energies, in HSE06's gap of 1.4 eV, has (+1/0) at 0.21 eV; (0/−1) at 0.43 eV; (−1/−2) at 1.09 eV. That puts (+1/0) 1.15 eV, (0/−1) 0.93 eV and (−1/−2) 0.26 eV below HSE06's conduction-band bottom.", "At a charge of +1, with two unpaired electrons and 77% of the atoms' spin on one Re, it has 4 Se at 2.50 to 2.57 Å and 2 Ge at 2.74 Å, where Ge had 3 Se at 2.56 Å, and lies 0.9 Å off the site, and one Se atom has moved 0.9 Å towards the defect's site.", "In DD-RSH-CAM some of the charge is in a band at a charge of +3, so that state is left out.", "The defect's own relaxation in DD-RSH-CAM gained 0.04 eV at +1, 0.04 eV at 0, 0.04 eV at −1, 0.02 eV at −2 and 0.02 eV at −3.", "At a charge of 0 the defect can capture an electron from the conduction-band bottom, which frees 0.76 eV. Its luminescence isn't settled, since its levels aren't, so these numbers are only for information. The atoms then move, by 4.4 amu^½ Å in mass-weighted distance, and give 0.20 eV to phonons, so the emission peaks at 0.57 eV. Of that relaxation, 0.07 eV is the correction for the cell's size, mostly for the ions' polarisation beyond it. The motion and its forces are only those within the cell. By the forces that set off that motion, the phonons' mean energy is 21 meV, and so the Huang–Rhys factor is 9.5. That makes the band 0.15 eV wide at half its height in the cold, and 0.24 eV at 300 K. The two states' parabolas cross 0.41 eV up, which is the classical barrier to capture without light. Any error in DD-RSH-CAM's gap passes into these energies.", "At a charge of +3, +2, +1, 0, −1, −2 and −3 at least one starting structure didn't settle, or moved atoms too far out for this cell, and is left out. Where Re has a partly filled d or f shell, its levels are less sure, since its starting structures and spins come from semilocal functionals, and a hybrid too can misplace such a shell. That near the conduction-band bottom, and at so high a charge, (−1/−2) may not lie in the gap at all, given the error of the correction for the cell's size.", "These further numbers aren't settled. Another state at a charge of −3 isn't counted, since a rearrangement reached the far half of the cell before the hybrid's own relaxation. If it is counted, then by DD-RSH-CAM's own states, at +3, +1, 0, −1, −2 and −3, the uncounted state at a charge of −3 misses being stable by 0.02 eV."]}, "run_times": ["HSE06 single point, with a search for lower states, in our DFT code, 2 runs (48 atoms): 99 to 153 s each on 8 vCPUs (AMD EPYC).", "HSE06 relaxation, with a search for lower states, in our DFT code, 9 runs (48 atoms): 305 to 2,066 s each on 8 vCPUs (AMD EPYC, Intel Xeon).", "HSE06 band edges of the host in our DFT code, 2 runs (8 atoms): 10 to 13 s each on 16 vCPUs (AMD EPYC).", "HSE06 relaxation of the host's own cell in our DFT code (8 atoms): 38 s on 8 vCPUs (Intel Xeon).", "DD-RSH-CAM single point, with a search for lower states, in our DFT code, 2 runs (48 atoms): 207 to 254 s each on 8 vCPUs (AMD EPYC, Intel Xeon).", "DD-RSH-CAM relaxation, with a search for lower states, in our DFT code, 9 runs (48 atoms): 141 to 2,422 s each on 8 vCPUs (AMD EPYC, Intel Xeon).", "DD-RSH-CAM band edges of the host in our DFT code, 2 runs (8 atoms): 14 to 18 s each on 16 vCPUs (AMD EPYC).", "DD-RSH-CAM relaxation of the host's own cell in our DFT code (8 atoms): 96 s on 8 vCPUs (Intel Xeon)."]}